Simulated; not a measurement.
{"formula": "CsRb2OCl", "space_group": "Amm2", "property": "refractive index and optical absorption", "method": {"name": "r²SCAN+rVV10 by independent particles, moved to HSE06's gap, without excitons, local fields, phonons or spin–orbit coupling", "program": "dft", "known_error": "In our tests on 54 crystals with direct gaps over 1.2 eV, it missed the refractive index measured below the gap by 3% on average, while Abbe numbers were about a quarter too high, and absorption near the edge was often only half the measured."}, "notes": ["The onsets share the error of HSE06's gap. In our tests on 150 semiconductors to which it gave 1 to 4 eV, HSE06 missed the measured gap by 0.3 eV on average, and was up to about 1 eV too narrow in ionic ones."], "caution": "The crystal's structure or ground state is in some doubt; see the notes after the results.", "values": {"refractive_index_at_long_wavelengths": 1.68, "electronic_permittivity": 2.81, "refractive_index_at_589_nm": 1.76, "refractive_index_at_589_nm_by_polarisation": {"along a": 1.74, "along b": 1.79, "along c": 1.76}, "birefringence_at_long_wavelengths": 0.057, "birefringence_at_589_nm": 0.047, "abbe_number": null, "onset_of_direct_absorption_at_1_per_μm_eV": 2.08, "onset_above_band_gap_eV": 0.28, "onset_of_direct_absorption_at_10_per_μm_eV": 4.63, "direct_absorption_at_589_nm_per_μm": 1.1, "efficiency_of_an_ideal_solar_cell_0.5_μm_thick_by_direct_absorption_percent": 18.1}, "structure": {"cell": {"a": 5.51, "b": 10.499, "c": 11.09}, "sites": [["Cs", "4d", 0, 0.1862, 0], ["Rb", "2a", 0, 0, 0.2919], ["Rb", "2a", 0, 0, 0.6577], ["Rb", "4e", 0.5, 0.2455, 0.2612], ["O", "4d", 0, 0.2369, 0.7526], ["Cl", "2b", 0.5, 0, 0.0688], ["Cl", "2b", 0.5, 0, 0.4803]], "relaxed_in": "r²SCAN+rVV10", "starting_structure": "a calculated one, made by putting other elements into a structure from the Materials Project or the Crystallography Open Database and relaxing it with the learned potential PET-OMat"}, "ground_state": {"method": "r²SCAN+rVV10", "program": "dft", "energy_above_hull_meV_per_atom": 51, "magnetic_order": "none"}, "notes_on_the_results": {"notes": ["Every transition is moved up by 0.89 eV, which makes the least direct gap 1.81 eV, as in HSE06. That is also its band gap, to within 0.02 eV.", "The transition across r²SCAN+rVV10's least direct gap, at Γ, is weak: its Kane energy 2|p|²/m is 0.10 eV, as a mean over polarisations (0.00 along a, 0.00 along b and 0.29 along c). No transition at that point up to 3.0 eV higher has a mean Kane energy of 1 eV.", "Some polarisation reaches 1 per μm at 1.88 eV, and at 2.14 eV all of them do, a spread of 0.26 eV. By axis, it is first reached at 2.05 eV along a, 2.14 eV along b and 1.88 eV along c.", "Up to 9 eV, the mean ε₂, smoothed by 0.1 eV, has a peak of 2.2 at 8.0 eV.", "Light of 589 nm lies above the direct gap, so the index there is the real part of a complex one, which we haven't tested and which can change fast with the wavelength. The mean index doesn't rise from 656 nm to 486, where it is 1.75 and 1.73, so it has no Abbe number.", "Sunlight (AM1.5G) offers 19.5 mA/cm² above the band gap of 1.80 eV, of which a film 500 nm thick on a mirror, with no reflection at its front, absorbs 13.1. With only the radiative loss of a perfect absorber with that gap, a film's efficiency would be 18.1%.", "The remaining notes are on the crystal's structure and ground state.", "At its size, the gap in r²SCAN+rVV10 is typically 20 to 40% too narrow, by our tests, and can be under half the real one."]}, "run_times": {"this_property": ["HSE06 single point with band energies (10 atoms, 54 k-points, bands at 5 k-points): 24 s on 16 vCPUs (Intel Xeon).", "r²SCAN+rVV10 single point with independent-particle optics (10 atoms, 120 k-points, 60-point k-mesh for the optics, 96 bands, k·p interpolation between the k-points): 65 s on 4 vCPUs (Intel Xeon).", "r²SCAN+rVV10 single point with independent-particle optics (10 atoms, 120 k-points, 1 k-point for the optics, 17 empty bands): 46 s on 4 vCPUs (Intel Xeon).", "Together these used 14 vCPU-minutes."]}}